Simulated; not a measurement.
{"formula": "La3CAs", "space_group": "Cmcm", "property": "Bader charges", "method": {"name": "r²SCAN+rVV10, with Bader's analysis of the density", "program": "our DFT code", "known_error": "In our tests on over 100 crystals, our DFT code's and VASP's mean charges of an element differed by 0.01 e in the median, and by about 0.3 e at most, in perchlorates, where our DFT code's match a calculation with all the electrons."}, "notes": ["A Bader charge is not an oxidation state: in a salt it's usually smaller, and in an alloy it also counts how the atoms share the space.", "Our own script averages the atoms' charges, and gives any maximum of the density on a bond between two like atoms of a non-metal or metalloid to those atoms.", "Electrons between the atoms, as in an electride, count as an atom's unless the density has a maximum there.", "The remaining notes are on the crystal's structure and ground state.", "r²SCAN+rVV10 can give a metal moments that are too large, or that the real one lacks, and can choose the wrong order."], "caution": "The crystal's structure or ground state is in some doubt; see the notes after the results.", "values": {"mean_charges_e": {"La": 1.24, "C": -1.99, "As": -1.73}, "mean_basin_volumes_Å3": {"La": 25.0, "C": 19.4, "As": 32.5}}, "structure": {"cell": {"a": 4.056, "b": 12.076, "c": 10.364}, "sites": [["La", "4c", 0, 0.0568, 0.25], ["La", "8f", 0, 0.3628, 0.0478], ["C", "4a", 0, 0, 0], ["As", "4c", 0, 0.755, 0.25]], "relaxed_in": "r²SCAN+rVV10", "starting_structure": "a calculated one from the Alexandria database"}, "ground_state": {"method": "r²SCAN+rVV10", "program": "our DFT code", "energy_above_hull_meV_per_atom": 55, "magnetic_order": "ferromagnetic", "kind_of_order_is_decided_in_this_method": false}, "notes_on_the_results": {"notes": ["The remaining notes are on the crystal's structure and ground state.", "The magnetic order is undecided, since a rougher run with opposed spins, which are slight within the atomic spheres, ended near or below parallel spins and wasn't followed up."]}, "run_times": {"this_property": ["Our DFT code, r²SCAN+rVV10 single point with Bader charges (10 atoms, 384 k-points, spin-polarised): 41 s on 16 vCPUs (AMD EPYC)."]}}